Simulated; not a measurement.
{"formula": "ErCo6Ge6", "space_group": "P6/mmm", "property": "magnetic moments under pressure", "method": {"name": "r²SCAN, from cells of slightly less and more volume with the shape and atoms relaxed, at 0 K", "program": "our DFT code", "known_error": "In our tests of r²SCAN on three strongly magnetic metals, the net moment's fall with pressure was within 12% of the measured one in two of them, but three times too small in YFe₂, and in 29 crystals whose d ln m/d ln V was 1 or more, another meta-GGA found no magnetic order in half, and typically differed by a factor of two in the rest; none of those tests used our PAW files with 4f in the core."}, "notes": ["The remaining notes are on the crystal's structure and ground state.", "Er is calculated as trivalent, with its 4f electrons held in the core, so their moment and levels are left out. Its PAW file is pslibrary's, regenerated with an added f projector that was set by agreement with VASP.", "r²SCAN puts the magnetic metals Cr, Fe and Co too low in energy beside many of their compounds, so one that has been made can seem unstable, most of all where that element is among its competing phases.", "r²SCAN can give a metal moments that are too large, or that the real one lacks, and can choose the wrong order."], "caution": "Some of these results are doubtful; see the notes after them.", "values": {"log_moment_slope_with_log_volume": 9.12, "hydrostatic_bulk_modulus_GPa": 145}, "structure": {"cell": {"a": 5.055, "c": 7.765}, "sites": [["Er", "1a", 0, 0, 0], ["Co", "6i", 0.5, 0, 0.2507], ["Ge", "2c", "1/3", "2/3", 0], ["Ge", "2d", "1/3", "2/3", 0.5], ["Ge", "2e", 0, 0, 0.3447]], "relaxed_in": "r²SCAN", "starting_structure": "a calculated one from the Materials Project"}, "ground_state": {"method": "r²SCAN", "program": "our DFT code", "energy_above_hull_meV_per_atom": 67, "magnetic_order_without_4f_moments": "antiferromagnetic"}, "notes_on_the_results": {"notes": ["With 2% less and more volume (steps of 0.02 in ln V), and the shape and atoms relaxed, in the same magnetic order, the pressure changes by +3.04 and −2.78 GPa, which is a bulk modulus of 145 GPa. Each 1% of volume changes a by 0.38% and c by 0.24%.", "The integral of the spin density's size, which is 0.34 μB per atom, changes by −20.53% when squeezed and by +15.94% when stretched, so d ln m/d ln V is 9.12.", "Its elastic constants didn't settle whether the structure is mechanically stable, and these results are for it with its symmetry kept."]}, "run_times": {"this_property": ["Our DFT code, r²SCAN relaxation in a fixed cell, 6 runs (13 atoms, 600 k-points, spin-polarised): from 74 s (2 steps) to 1.8 min (4 steps) on 16 vCPUs (AMD EPYC), summing to 8.8 min."]}}